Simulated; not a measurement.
{"formula": "Y2O3", "space_group": "P-3m1", "property": "point defect", "of": {"defect": "Mg on Y's site"}, "method": {"name": "DD-RSH-CAM supercell at one k-point, with the atoms held where r²SCAN left them after a search in PBEsol, and corrected for its size", "program": "VASP 6.6.1, with our DFT code for the band gap and the permittivities, and pydefect 0.10.1 for the correction", "known_error": "Four deep acceptors' levels were 0.4 to 1.2 eV deeper than measured."}, "notes": ["Charges from +3 to −1 were calculated, in a supercell of 70 atoms whose images lie 9.7 Å apart. There, at one mean-value k-point, away from Γ, VASP relaxed 14 defect structures with PBEsol, and then, with r²SCAN, the best at each charge that the defect held. A relaxation stops, often at its first step in the second functional, once it is predicted to gain under 4 meV more in the first or 8 meV in the second, and that gain is counted. One that runs out of steps may have up to 50 meV left. The size correction (after Kumagai and Oba) uses a static permittivity of 18.7 to 19.1 by axis.", "VASP then ran DD-RSH-CAM on four of the defect's structures and on the perfect cell, with the atoms held. Those are the states that were stable in r²SCAN or might become so, and the hybrid hasn't tested any other charge. The valence-band top is the perfect cell's highest level, moved by r²SCAN's step from its k-point to the true top, and the gap of 7.0 eV is DD-RSH-CAM's by our DFT code. DD-RSH-CAM's share of exact exchange falls from 100% at short range to 24% at long range, which is the inverse of the crystal's electronic permittivity, and is half way between at 0.3 Å.", "This Mg has no valence electron left to give once the defect's charge is −1, so at +1 the further holes are on the host's atoms. Only the nearest neighbours are listed, so longer bonds may be left out.", "The remaining notes are on the crystal's structure and ground state.", "The gap in r²SCAN is typically 20 to 30% too narrow, by our tests."], "caution": "Some of these results are doubtful; see the notes after them.", "values": {"host_band_gap_eV": 7.01, "stable_charges": [1, 0, -1], "transition_levels": [{"charges": "+1/0", "above_valence_band_eV": 1.44, "below_conduction_band_eV": 5.57}, {"charges": "0/-1", "above_valence_band_eV": 1.77, "below_conduction_band_eV": 5.25}]}, "structure": {"cell": {"a": 3.656, "c": 5.847}, "sites": [["Y", "2d", "1/3", "2/3", 0.2492], ["O", "1a", 0, 0, 0], ["O", "2d", "1/3", "2/3", 0.6467]], "relaxed_in": "r²SCAN", "starting_structure": "a calculated one from the Open Quantum Materials Database"}, "ground_state": {"method": "r²SCAN", "program": "our DFT code", "energy_above_hull_meV_per_atom": 55, "magnetic_order": "none"}, "notes_on_the_results": {"notes": ["As the Fermi level rises through the gap, the defect's charge goes from +1 to 0, then −1. (+1/0) lies 1.44 eV above the valence-band top and 5.57 eV below the conduction-band bottom. (0/−1) lies 1.77 eV above the valence-band top and 5.25 eV below the conduction-band bottom.", "Counting from the valence-band top, the study from r²SCAN's energies, in HSE06's gap of 5.7 eV, has (+1/0) unsettled at 0.31 eV; (0/−1) at 1.01 eV. That puts (0/−1) 4.73 eV below HSE06's conduction-band bottom. That study's energy at a charge of 0 isn't plain r²SCAN's, whose self-interaction tends to spread a carrier. The trapped hole's energy is taken from its orbital, as calculated in the same structure without that carrier.", "At a charge of −1, it has 4 O at 1.97 to 2.06 Å, where Y had 7 O at 2.20 to 2.56 Å (of which 3 O are now 3.07 Å away), and lies 0.5 Å off the site. At a charge of 0, with one unpaired electron and 68% of the atoms' spin on one O, it has 4 O at 1.98 Å, where Y had 7 O at 2.20 to 2.56 Å (of which 3 O are now 3.05 to 3.11 Å away), and lies 0.3 Å off the site, and one O atom has moved 1.0 Å off its site. At a charge of +1, it has 6 O at 2.00 to 2.73 Å, where Y had 7 O at 2.20 to 2.56 Å (of which 1 O is now 2.86 Å away), and lies 0.5 Å off the site, and one O atom has moved 1.0 Å towards the defect's site, and two O have formed a bond of 1.53 Å.", "At a charge of +1, DD-RSH-CAM leaves a force of 1.5 eV/Å, net of any in the perfect cell, on an atom, so that state might gain up to some tenths of an eV by relaxing. With self-interaction taken out, the study in r²SCAN traps a hole 1.01 eV from the valence-band top, at a charge of 0. Methods can differ by half an eV or more on such a carrier, even on one structure.", "In the study in r²SCAN, the last hole at a charge of +1 is bound hardly more deeply, if at all, than one that traps itself in the perfect crystal, which gains 0.33 eV with its self-interaction avoided. So it may belong or pass to the host, and that charge may not be stable. In our tests on nine oxides of Zn, Cd or main-group metals, DD-RSH-CAM's gap was always wider than the measured one, by 0.7 eV on average. So this gap may be too wide, and levels may lie nearer one edge or both than is given.", "The remaining notes are on the crystal's structure and ground state.", "The crystal lies 55 meV per atom above another structure of this formula, a measured one (COD 1513300) in space group Ia-3."]}, "run_times": {"this_property": ["Our DFT code, r²SCAN DFPT permittivity and Born charges with their ground state (5 atoms, 196 k-points, further k-points of its own for the field's response): 10 s on 4 vCPUs (Intel Xeon Platinum 8488C).", "Our DFT code, RPA@r²SCAN dielectric matrix at one q-point with its ground state (5 atoms, 9 k-points, 607 empty bands, 150 eV screening cutoff): 4 s on 4 vCPUs (AMD EPYC).", "Our DFT code, DD-RSH-CAM single point (5 atoms, 100 k-points): 10 s on 16 vCPUs (AMD EPYC).", "Our DFT code, DD-RSH-CAM's screened stand-in single point with band energies (5 atoms, 100 k-points, bands at 2 k-points): 15 s on 16 vCPUs (AMD EPYC).", "Our DFT code, r²SCAN single point (5 atoms, 196 k-points): 2 s on 4 vCPUs (AMD EPYC 9R45).", "Our DFT code, HSE06 single point with band energies (5 atoms, 100 k-points, bands at 2 k-points): 12 s on 16 vCPUs (AMD EPYC).", "Our DFT code, r²SCAN single point with band energies (5 atoms, 320 k-points, bands at 4 k-points): 6 s on 4 vCPUs (AMD EPYC).", "Our DFT code, r²SCAN DFPT Γ-point phonons, permittivity and Born charges with their ground state (5 atoms, 196 k-points, further k-points of its own for the field's response): 24 s on 4 vCPUs (Intel Xeon Platinum 8175M).", "pydefect, finite-size charge corrections, 23 runs: 2 to 4 s each on 4 vCPUs, summing to 56 s.", "Its runs, timed or not, include those on the perfect crystal, and the semilocal search for the defect's structures."]}}